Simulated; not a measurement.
{"formula": "Sr2NbVO6", "space_group": "C2/m", "property": "orbital make-up of the electronic states", "method": {"name": "r²SCAN+U (U = 1 eV on V), with Löwdin's projections of the states", "program": "our DFT code", "known_error": "In our tests on eleven compounds of Cr to Ni, VASP's U, which acts on other orbitals than our DFT code's, gave the d states 1 to 9 points more of the valence edge, in one made the lowest empty state another band's, and moved the d states' centre up by up to 0.4 eV and the anion's p down by up to 0.6 in the five where those were compared, while another choice of orbitals often changes a share by 10 to 60% of itself."}, "notes": ["Our DFT code projects the states on free atoms' orbitals, made orthogonal by Löwdin's method, and our own script averages over energy, so counts and shares are approximate.", "A shell's centre is the mean energy of the middle 80% of its filled states, over all its element's atoms, and its marks are the means around their 10% and 90% points. Its count includes its share of the bonds, so a formally empty shell has one too.", "What a shell has below the lowest energy that is counted, as in the 2s bands of N, O and F, is left out, so its count can be short.", "Energies are from the valence-band top, and states are counted down to −12 eV. A shell may have gaps between its marks, so its centre is a mean and needn't be a level. Weight in a distant band can pull a mark far out, and the centre too.", "The U lowers the filled states of the shell that it acts on and raises the empty ones, so these figures depend on its size.", "The shares of the highest filled and the lowest empty state are means over any states that are degenerate with them. Those within 0.3 eV can differ, since a flatter band nearby can outweigh that state.", "The rest of the states lies in shells that aren't named, such as most elements' outer s, or in no orbital, as between the atoms. Most metals' empty p shells aren't projected on, so their neighbours' counts and shares take in part of that weight.", "The empty d shell of Sr is projected on for the shares, and not for the counts.", "The d shell of Sr is wide enough to take in part of the neighbours' states, so its weight in the filled states can be too high.", "The remaining notes are on the crystal's structure and ground state.", "The crystal's structure is within 0.1 Å of space group I4/m.", "In our tests on oxides, the gap in r²SCAN with a U missed measured ones by 0.5 eV on average, and was about as often too wide as too narrow.", "r²SCAN+U can choose the wrong magnetic order, or give one to a crystal that really has none."], "caution": "The crystal's structure or ground state is in some doubt; see the notes after the results.", "values": {"filled_shells": {"Nb 4d": {"electrons_per_atom": 2.6, "centre_eV": -5.47, "lower_mark_eV": -6.4, "upper_mark_eV": -3.2}, "V 3d": {"electrons_per_atom": 3.1, "centre_eV": -2.52, "lower_mark_eV": -5.8, "upper_mark_eV": -0.1}, "O 2p": {"electrons_per_atom": 5.1, "centre_eV": -4.01, "lower_mark_eV": -6.0, "upper_mark_eV": -2.4}}, "shares_within_0.3_eV_of_the_valence_band_top_percent": {"V 3d": 72, "O 2p": 20, "Nb 4d": 5, "Sr 4d": 2, "the rest": 1}, "shares_within_0.3_eV_of_the_conduction_band_bottom_percent": {"V 3d": 59, "Nb 4d": 29, "O 2p": 9, "Sr 4d": 2, "the rest": 1}, "shares_of_the_highest_filled_state_percent": {"V 3d": 76, "O 2p": 20, "Sr 4d": 2, "the rest": 2}, "shares_of_the_lowest_empty_state_percent": {"V 3d": 57, "Nb 4d": 34, "O 2p": 6, "Sr 4d": 2, "the rest": 1}}, "structure": {"cell": {"a": 7.921, "b": 7.999, "c": 7.852, "beta": 90.01}, "sites": [["Sr", "8j", 0.2497, 0.2498, 0.2498], ["Nb", "2a", 0, 0, 0], ["Nb", "2d", 0, 0.5, 0.5], ["V", "2b", 0, 0.5, 0], ["V", "2c", 0, 0, 0.5], ["O", "4g", 0, 0.2454, 0], ["O", "4h", 0, 0.249, 0.5], ["O", "4i", 0.0314, 0, 0.7489], ["O", "4i", 0.2508, 0, 0.0313], ["O", "4i", 0.2546, 0, 0.4675], ["O", "4i", 0.4681, 0, 0.7508]], "relaxed_in": "r²SCAN+U (U = 1 eV on V)", "starting_structure": "a calculated one from the Alexandria database"}, "ground_state": {"method": "r²SCAN+U", "program": "our DFT code", "energy_above_hull_meV_per_atom": 0, "magnetic_order": "antiferromagnetic"}, "notes_on_the_results": {"notes": ["The remaining notes are on the crystal's structure and ground state.", "The crystal's relaxation began in space group P2_1/c with 20 atoms in the primitive cell, and didn't keep that symmetry.", "The electrons with a U may settle in several states, and this is the lowest that a search found in this cell."]}, "run_times": {"this_property": ["Our DFT code, r²SCAN+U single point with density of states, 2 runs (40 atoms, 4×4×4 k-mesh, 7×7×7 k-mesh for the density of states, spin-polarised): 4.0 to 4.8 min each on 16 vCPUs (AMD EPYC).", "Of these, the runs added for the analysis of the shells (methods run: r²SCAN+U) used 64 vCPU-minutes.", "Of these, the runs added for the analysis of the band edges (methods run: r²SCAN+U) used 77 vCPU-minutes.", "A calculation may also rest on runs that weren't added for it."]}}